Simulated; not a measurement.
{"formula": "TiV2PdN", "space_group": "P4/mmm", "property": "plasma frequency and Fermi velocity", "method": {"name": "r²SCAN", "program": "The DFT code and BoltzTraP2 26.3.1", "known_error": "In our tests on 28 metals, its plasma frequencies missed the measured ones by 13% in the median and were mostly too high, most of all in the magnets Fe and FeSn, at 1.7 and 2.6 times the measured."}, "notes": ["BoltzTraP2 interpolated the bands from 216 irreducible k-points. The sums over the Fermi surface are at 300 K, without spin–orbit coupling. The plasma frequency is Drude's, unscreened. All electrons are taken to have one mean free path λ, which isn't calculated. Correlations that make electrons heavier are left out.", "These are the figures of the magnetic order that is given, and can change much with that order.", "The remaining notes are on the crystal's structure and ground state.", "r²SCAN can give a metal moments that are too large, or that the real one lacks, and can choose the wrong order."], "caution": "The crystal's structure or ground state is in some doubt; see the notes after the results.", "values": {"plasma_frequency_eV": 2.45, "rms_fermi_velocity_1e5_m_per_s": 2.71, "resistivity_times_mean_free_path_1e-16_ohm_m2": 25.5, "lowest_plasma_frequency_eV": 1.96, "highest_plasma_frequency_eV": 3.2, "resistivity_times_mean_free_path_along_best_axis_1e-16_ohm_m2": 16.4, "resistivity_times_mean_free_path_along_worst_axis_1e-16_ohm_m2": 35.4}, "structure": {"cell": {"a": 3.936, "c": 4.138}, "sites": [["Ti", "1a", 0, 0, 0], ["V", "2e", 0, 0.5, 0.5], ["Pd", "1c", 0.5, 0.5, 0], ["N", "1b", 0, 0, 0.5]], "relaxed_in": "r²SCAN", "starting_structure": "a calculated one from the Alexandria database"}, "ground_state": {"method": "r²SCAN", "program": "dft", "energy_above_hull_meV_per_atom": 37, "magnetic_order": "antiferromagnetic"}, "notes_on_the_results": {"notes": ["The plasma frequency is 1.96 eV in the ab plane and 3.20 along c, with a root mean square of 2.45. On their own k-mesh, these sums have 0.40 states per eV and atom at the Fermi level.", "The resistivity times λ is 35.4 × 10⁻¹⁶ Ω m² in the ab plane and 16.4 along c, with a harmonic mean of 25.5.", "The remaining notes are on the crystal's structure and ground state.", "In its magnetic order, a distortion shifts atoms by up to 0.02 Å, which is averaged out in the structure that is given."]}, "run_times": {"this_property": ["r²SCAN single point with band energies, 5 runs (20 atoms, 350 k-points, spin-polarised): from 29 s (bands at 42 k-points) to 1.7 min (bands at 320 k-points) on 16 vCPUs (AMD EPYC), summing to 5.9 min.", "BoltzTraP2, band interpolation and Boltzmann transport, 3 runs (20 atoms, 22 bands): from 6 s (42 irreducible k-points) to 8 s (90 irreducible k-points) on 4 vCPUs (Intel Xeon), summing to 21 s.", "Together these used 96 vCPU-minutes."]}}